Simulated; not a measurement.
{"series": "on α-cristobalite SiO₂(101) with 4.9 single silanols per nm²: first HfCl₄ binds at O–H and loses Cl as HCl; then H₂O replaces the grafted group's Cl with OH, releasing HCl (three times); and in this step MMe₃ binds at the grafted group's O–H and loses Me as CH₄", "what_changes": "the central atom M", "about": "These values are gathered from the members' own records, and the series may have further members that aren't given here. A pair of members is compared in the methods that have both. The methods disagree on it if two put it in opposite orders, each by more than any stated margin, and it's otherwise too close to tell if one is within that margin. Signs are counted likewise. A percentage is null where the mean size is within the margin. Agreement between methods doesn't show that they're right.", "quantities": [{"quantity": "the barrier from the lowest earlier minimum on the surface to the saddle, in eV", "methods_and_checks": ["Plane-wave PAW DFT on slabs in the DFT code, with no zero-point terms. A learned potential proposed the structures, r²SCAN+rVV10 converged them, and any other method is a single point on those. This sort of step missed our check against measurements. Against 4 measured apparent activation energies, of silanes with silica's OH and of water with Al–CH₃, with zero-point terms added, r²SCAN+rVV10 was off by 0.27 eV on average (31% of their mean size), and too low in 2. On the same structures the error was 0.26 eV (30%) in HSE06-D3(BJ), 0.28 eV (33%) in rev-vdW-DF2, 0.48 eV (56%) in RPBE. Of 5 differences over 0.3 eV between those cases, r²SCAN+rVV10 had the right sign in 3, and was off by 0.45 eV (55%) on average. One reference was measured in supercritical CO₂, and one is our slope through two measured rates. No barrier of a metal precursor, or on a nitride, was checked. As a rough test of energies, one molecule's ligand exchanges in r²SCAN+rVV10 released this share of a whole cycle's measured heat, which includes the film's condensation: 72% for Al₂O₃. RPBE has no dispersion term, so can put a state that dispersion binds, as it does a large adsorbed molecule, far too high. The methods' agreement is therefore also counted without it."], "members": [{"member": "Al (monomer)", "note": "Its own record lists a doubt. In such a lowest product the bridging O usually keeps an H, and the graft can gain a further bond to the surface, which the value includes.", "r²SCAN+rVV10": 0.69, "HSE06-D3(BJ)": 0.67, "rev-vdW-DF2": 0.62, "RPBE": 0.7, "ωB97M-V": 0.78}, {"member": "Ga", "note": "In such a lowest product the bridging O usually keeps an H, and the graft can gain a further bond to the surface, which the value includes.", "r²SCAN+rVV10": 0.74, "HSE06-D3(BJ)": 0.8, "rev-vdW-DF2": 0.69, "RPBE": 0.75, "ωB97M-V": 0.95}, {"member": "In", "note": "In such a lowest product the bridging O usually keeps an H, and the graft can gain a further bond to the surface, which the value includes.", "r²SCAN+rVV10": 0.63, "HSE06-D3(BJ)": 0.7, "rev-vdW-DF2": 0.58, "RPBE": 0.62, "ωB97M-V": 0.87}], "agreement": {"margin": 0.03, "all methods but RPBE": {"on_each_member's_sign": {"agree": 3, "disagree": 0}, "on_each_pair's_order": {"agree": 2, "disagree": 1}}, "all methods": {"on_each_member's_sign": {"agree": 3, "disagree": 0}, "on_each_pair's_order": {"agree": 2, "disagree": 1}}, "HSE06-D3(BJ) against r²SCAN+rVV10": {"on_each_member's_sign": {"agree": 3, "disagree": 0}, "on_each_pair's_order": {"agree": 2, "disagree": 0, "too_close_to_tell": 1}, "mean_difference": 0.0367, "mean_absolute_difference_as_percent_of_the_mean_size": 7.3, "mean_absolute_difference_in_changes_between_members_as_percent_of_their_mean_size": 81.8}, "rev-vdW-DF2 against r²SCAN+rVV10": {"on_each_member's_sign": {"agree": 3, "disagree": 0}, "on_each_pair's_order": {"agree": 3, "disagree": 0}, "mean_difference": -0.0567, "mean_absolute_difference_as_percent_of_the_mean_size": 8.3, "mean_absolute_difference_in_changes_between_members_as_percent_of_their_mean_size": 18.2}, "ωB97M-V against r²SCAN+rVV10": {"on_each_member's_sign": {"agree": 3, "disagree": 0}, "on_each_pair's_order": {"agree": 2, "disagree": 1}, "mean_difference": 0.18, "mean_absolute_difference_as_percent_of_the_mean_size": 26.2, "mean_absolute_difference_in_changes_between_members_as_percent_of_their_mean_size": 136.4}, "RPBE against r²SCAN+rVV10": {"on_each_member's_sign": {"agree": 3, "disagree": 0}, "on_each_pair's_order": {"agree": 3, "disagree": 0}, "mean_difference": 0.00333, "mean_absolute_difference_as_percent_of_the_mean_size": 1.5, "mean_absolute_difference_in_changes_between_members_as_percent_of_their_mean_size": 18.2}}}, {"quantity": "the largest rise on the whole way from the reactants to the products, any desorption included, in eV", "methods_and_checks": ["Plane-wave PAW DFT on slabs in the DFT code, with no zero-point terms. A learned potential proposed the structures, r²SCAN+rVV10 converged them, and any other method is a single point on those. This sort of step missed our check against measurements. Against 4 measured apparent activation energies, of silanes with silica's OH and of water with Al–CH₃, with zero-point terms added, r²SCAN+rVV10 was off by 0.27 eV on average (31% of their mean size), and too low in 2. On the same structures the error was 0.26 eV (30%) in HSE06-D3(BJ), 0.28 eV (33%) in rev-vdW-DF2, 0.48 eV (56%) in RPBE. Of 5 differences over 0.3 eV between those cases, r²SCAN+rVV10 had the right sign in 3, and was off by 0.45 eV (55%) on average. One reference was measured in supercritical CO₂, and one is our slope through two measured rates. No barrier of a metal precursor, or on a nitride, was checked. As a rough test of energies, one molecule's ligand exchanges in r²SCAN+rVV10 released this share of a whole cycle's measured heat, which includes the film's condensation: 72% for Al₂O₃. RPBE has no dispersion term, so can put a state that dispersion binds, as it does a large adsorbed molecule, far too high. The methods' agreement is therefore also counted without it."], "members": [{"member": "Al (monomer)", "note": "Its own record lists a doubt. In such a lowest product the bridging O usually keeps an H, and the graft can gain a further bond to the surface, which the value includes.", "r²SCAN+rVV10": 0.69, "HSE06-D3(BJ)": 0.67, "rev-vdW-DF2": 0.62, "RPBE": 0.7, "ωB97M-V": 0.78}, {"member": "Ga", "note": "In such a lowest product the bridging O usually keeps an H, and the graft can gain a further bond to the surface, which the value includes.", "r²SCAN+rVV10": 0.74, "HSE06-D3(BJ)": 0.8, "rev-vdW-DF2": 0.69, "RPBE": 0.86, "ωB97M-V": 0.95}, {"member": "In", "note": "In such a lowest product the bridging O usually keeps an H, and the graft can gain a further bond to the surface, which the value includes.", "r²SCAN+rVV10": 0.63, "HSE06-D3(BJ)": 0.7, "rev-vdW-DF2": 0.58, "RPBE": 0.77, "ωB97M-V": 0.87}], "agreement": {"margin": 0.03, "all methods but RPBE": {"on_each_member's_sign": {"agree": 3, "disagree": 0}, "on_each_pair's_order": {"agree": 2, "disagree": 1}}, "all methods": {"on_each_member's_sign": {"agree": 3, "disagree": 0}, "on_each_pair's_order": {"agree": 2, "disagree": 1}}, "HSE06-D3(BJ) against r²SCAN+rVV10": {"on_each_member's_sign": {"agree": 3, "disagree": 0}, "on_each_pair's_order": {"agree": 2, "disagree": 0, "too_close_to_tell": 1}, "mean_difference": 0.0367, "mean_absolute_difference_as_percent_of_the_mean_size": 7.3, "mean_absolute_difference_in_changes_between_members_as_percent_of_their_mean_size": 81.8}, "rev-vdW-DF2 against r²SCAN+rVV10": {"on_each_member's_sign": {"agree": 3, "disagree": 0}, "on_each_pair's_order": {"agree": 3, "disagree": 0}, "mean_difference": -0.0567, "mean_absolute_difference_as_percent_of_the_mean_size": 8.3, "mean_absolute_difference_in_changes_between_members_as_percent_of_their_mean_size": 18.2}, "ωB97M-V against r²SCAN+rVV10": {"on_each_member's_sign": {"agree": 3, "disagree": 0}, "on_each_pair's_order": {"agree": 2, "disagree": 1}, "mean_difference": 0.18, "mean_absolute_difference_as_percent_of_the_mean_size": 26.2, "mean_absolute_difference_in_changes_between_members_as_percent_of_their_mean_size": 136.4}, "RPBE against r²SCAN+rVV10": {"on_each_member's_sign": {"agree": 3, "disagree": 0}, "on_each_pair's_order": {"agree": 2, "disagree": 1}, "mean_difference": 0.09, "mean_absolute_difference_as_percent_of_the_mean_size": 13.1, "mean_absolute_difference_in_changes_between_members_as_percent_of_their_mean_size": 118.2}}}, {"quantity": "the saddle's energy from the gas, in eV", "methods_and_checks": ["Plane-wave PAW DFT on slabs in the DFT code, with no zero-point terms. A learned potential proposed the structures, r²SCAN+rVV10 converged them, and any other method is a single point on those. This sort of step missed our check against measurements. Against 4 measured apparent activation energies, of silanes with silica's OH and of water with Al–CH₃, with zero-point terms added, r²SCAN+rVV10 was off by 0.27 eV on average (31% of their mean size), and too low in 2. On the same structures the error was 0.26 eV (30%) in HSE06-D3(BJ), 0.28 eV (33%) in rev-vdW-DF2, 0.48 eV (56%) in RPBE. Of 5 differences over 0.3 eV between those cases, r²SCAN+rVV10 had the right sign in 3, and was off by 0.45 eV (55%) on average. One reference was measured in supercritical CO₂, and one is our slope through two measured rates. No barrier of a metal precursor, or on a nitride, was checked. As a rough test of energies, one molecule's ligand exchanges in r²SCAN+rVV10 released this share of a whole cycle's measured heat, which includes the film's condensation: 72% for Al₂O₃. RPBE has no dispersion term, so can put a state that dispersion binds, as it does a large adsorbed molecule, far too high. The methods' agreement is therefore also counted without it."], "members": [{"member": "Al (monomer)", "note": "Its own record lists a doubt. In such a lowest product the bridging O usually keeps an H, and the graft can gain a further bond to the surface, which the value includes.", "r²SCAN+rVV10": -0.93, "HSE06-D3(BJ)": -0.85, "rev-vdW-DF2": -0.72, "RPBE": 0.22, "ωB97M-V": -0.79}, {"member": "Ga", "note": "In such a lowest product the bridging O usually keeps an H, and the graft can gain a further bond to the surface, which the value includes.", "r²SCAN+rVV10": -0.15, "HSE06-D3(BJ)": -0.07, "rev-vdW-DF2": 0.0, "RPBE": 0.86, "ωB97M-V": 0.08}, {"member": "In", "note": "In such a lowest product the bridging O usually keeps an H, and the graft can gain a further bond to the surface, which the value includes.", "r²SCAN+rVV10": -0.32, "HSE06-D3(BJ)": -0.22, "rev-vdW-DF2": -0.15, "RPBE": 0.77, "ωB97M-V": -0.07}], "agreement": {"margin": 0.03, "all methods but RPBE": {"on_each_member's_sign": {"agree": 2, "disagree": 1}, "on_each_pair's_order": {"agree": 3, "disagree": 0}}, "all methods": {"on_each_member's_sign": {"agree": 0, "disagree": 3}, "on_each_pair's_order": {"agree": 3, "disagree": 0}}, "HSE06-D3(BJ) against r²SCAN+rVV10": {"on_each_member's_sign": {"agree": 3, "disagree": 0}, "on_each_pair's_order": {"agree": 3, "disagree": 0}, "mean_difference": 0.0867, "mean_absolute_difference_as_percent_of_the_mean_size": 18.6, "mean_absolute_difference_in_changes_between_members_as_percent_of_their_mean_size": 2.6}, "rev-vdW-DF2 against r²SCAN+rVV10": {"on_each_member's_sign": {"agree": 2, "disagree": 0, "too_close_to_tell": 1}, "on_each_pair's_order": {"agree": 3, "disagree": 0}, "mean_difference": 0.177, "mean_absolute_difference_as_percent_of_the_mean_size": 37.9, "mean_absolute_difference_in_changes_between_members_as_percent_of_their_mean_size": 7.7}, "ωB97M-V against r²SCAN+rVV10": {"on_each_member's_sign": {"agree": 2, "disagree": 1}, "on_each_pair's_order": {"agree": 3, "disagree": 0}, "mean_difference": 0.207, "mean_absolute_difference_as_percent_of_the_mean_size": 44.3, "mean_absolute_difference_in_changes_between_members_as_percent_of_their_mean_size": 14.1}, "RPBE against r²SCAN+rVV10": {"on_each_member's_sign": {"agree": 0, "disagree": 3}, "on_each_pair's_order": {"agree": 3, "disagree": 0}, "mean_difference": 1.08, "mean_absolute_difference_as_percent_of_the_mean_size": 232.1, "mean_absolute_difference_in_changes_between_members_as_percent_of_their_mean_size": 17.9}}}, {"quantity": "the adsorption energy, in eV", "methods_and_checks": ["Plane-wave PAW DFT on slabs in the DFT code, with no zero-point terms. A learned potential proposed the structures, r²SCAN+rVV10 converged them, and any other method is a single point on those. This sort of step missed our check against measurements. Against 4 measured apparent activation energies, of silanes with silica's OH and of water with Al–CH₃, with zero-point terms added, r²SCAN+rVV10 was off by 0.27 eV on average (31% of their mean size), and too low in 2. On the same structures the error was 0.26 eV (30%) in HSE06-D3(BJ), 0.28 eV (33%) in rev-vdW-DF2, 0.48 eV (56%) in RPBE. Of 5 differences over 0.3 eV between those cases, r²SCAN+rVV10 had the right sign in 3, and was off by 0.45 eV (55%) on average. One reference was measured in supercritical CO₂, and one is our slope through two measured rates. No barrier of a metal precursor, or on a nitride, was checked. As a rough test of energies, one molecule's ligand exchanges in r²SCAN+rVV10 released this share of a whole cycle's measured heat, which includes the film's condensation: 72% for Al₂O₃. RPBE has no dispersion term, so can put a state that dispersion binds, as it does a large adsorbed molecule, far too high. The methods' agreement is therefore also counted without it."], "members": [{"member": "Al (monomer)", "note": "Its own record lists a doubt. In such a lowest product the bridging O usually keeps an H, and the graft can gain a further bond to the surface, which the value includes.", "r²SCAN+rVV10": -1.62, "HSE06-D3(BJ)": -1.52, "rev-vdW-DF2": -1.34, "RPBE": -0.48, "ωB97M-V": -1.57}, {"member": "Ga", "note": "In such a lowest product the bridging O usually keeps an H, and the graft can gain a further bond to the surface, which the value includes.", "r²SCAN+rVV10": -0.89, "HSE06-D3(BJ)": -0.87, "rev-vdW-DF2": -0.69, "RPBE": 0.11, "ωB97M-V": -0.87}, {"member": "In", "note": "In such a lowest product the bridging O usually keeps an H, and the graft can gain a further bond to the surface, which the value includes.", "r²SCAN+rVV10": -0.95, "HSE06-D3(BJ)": -0.91, "rev-vdW-DF2": -0.72, "RPBE": 0.15, "ωB97M-V": -0.94}], "agreement": {"margin": 0.03, "all methods but RPBE": {"on_each_member's_sign": {"agree": 3, "disagree": 0}, "on_each_pair's_order": {"agree": 2, "disagree": 0, "too_close_to_tell": 1}}, "all methods": {"on_each_member's_sign": {"agree": 1, "disagree": 2}, "on_each_pair's_order": {"agree": 2, "disagree": 1}}, "HSE06-D3(BJ) against r²SCAN+rVV10": {"on_each_member's_sign": {"agree": 3, "disagree": 0}, "on_each_pair's_order": {"agree": 3, "disagree": 0}, "mean_difference": 0.0533, "mean_absolute_difference_as_percent_of_the_mean_size": 4.6, "mean_absolute_difference_in_changes_between_members_as_percent_of_their_mean_size": 11.0}, "rev-vdW-DF2 against r²SCAN+rVV10": {"on_each_member's_sign": {"agree": 3, "disagree": 0}, "on_each_pair's_order": {"agree": 2, "disagree": 0, "too_close_to_tell": 1}, "mean_difference": 0.237, "mean_absolute_difference_as_percent_of_the_mean_size": 20.5, "mean_absolute_difference_in_changes_between_members_as_percent_of_their_mean_size": 11.0}, "ωB97M-V against r²SCAN+rVV10": {"on_each_member's_sign": {"agree": 3, "disagree": 0}, "on_each_pair's_order": {"agree": 3, "disagree": 0}, "mean_difference": 0.0267, "mean_absolute_difference_as_percent_of_the_mean_size": 2.3, "mean_absolute_difference_in_changes_between_members_as_percent_of_their_mean_size": 5.5}, "RPBE against r²SCAN+rVV10": {"on_each_member's_sign": {"agree": 1, "disagree": 2}, "on_each_pair's_order": {"agree": 2, "disagree": 1}, "mean_difference": 1.08, "mean_absolute_difference_as_percent_of_the_mean_size": 93.6, "mean_absolute_difference_in_changes_between_members_as_percent_of_their_mean_size": 19.2}}}, {"quantity": "the reaction energy, in eV", "methods_and_checks": ["Plane-wave PAW DFT on slabs in the DFT code, with no zero-point terms. A learned potential proposed the structures, r²SCAN+rVV10 converged them, and any other method is a single point on those. This sort of step missed our check against measurements. Against 4 measured apparent activation energies, of silanes with silica's OH and of water with Al–CH₃, with zero-point terms added, r²SCAN+rVV10 was off by 0.27 eV on average (31% of their mean size), and too low in 2. On the same structures the error was 0.26 eV (30%) in HSE06-D3(BJ), 0.28 eV (33%) in rev-vdW-DF2, 0.48 eV (56%) in RPBE. Of 5 differences over 0.3 eV between those cases, r²SCAN+rVV10 had the right sign in 3, and was off by 0.45 eV (55%) on average. One reference was measured in supercritical CO₂, and one is our slope through two measured rates. No barrier of a metal precursor, or on a nitride, was checked. As a rough test of energies, one molecule's ligand exchanges in r²SCAN+rVV10 released this share of a whole cycle's measured heat, which includes the film's condensation: 72% for Al₂O₃. RPBE has no dispersion term, so can put a state that dispersion binds, as it does a large adsorbed molecule, far too high. The methods' agreement is therefore also counted without it."], "members": [{"member": "Al (monomer)", "note": "Its own record says why its value may be off, so it's left out here."}, {"member": "Ga", "note": "In such a lowest product the bridging O usually keeps an H, and the graft can gain a further bond to the surface, which the value includes.", "HSE06-D3(BJ)": -2.5, "rev-vdW-DF2": -2.38, "RPBE": -1.91, "ωB97M-V": -2.53}, {"member": "In", "note": "In such a lowest product the bridging O usually keeps an H, and the graft can gain a further bond to the surface, which the value includes.", "HSE06-D3(BJ)": -2.55, "rev-vdW-DF2": -2.46, "RPBE": -1.97, "ωB97M-V": -2.59}]}]}